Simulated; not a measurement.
{"formula": "Rb6ScS4", "space_group": "P6_3mc", "property": "relaxed structure and formation energy", "method": {"name": "r²SCAN+rVV10", "program": "dft"}, "notes": ["A learned potential took the relaxation's first steps, and DFT finished it. No distortion of lower symmetry was looked for, except any that an order of spins or orbitals brings, so the crystal may be unstable against one.", "The hull is built from a list of measured and predicted phases of these elements, in the same method. Most of those were relaxed by a learned potential and then loosely by DFT, which in a few left the potential's cell as it was.", "In our tests the cohesive energies of 22 transition metals missed by 0.4 eV per atom on average, and a compound carries its elements' errors in proportion.", "A label such as Rb1 counts that element's sites, in the structure's order.", "The formation energy is relative to bcc Rb, hcp Sc (ferromagnetic in r²SCAN+rVV10, unlike the real metal; the moments lower that metal by about 40 meV per Sc atom) and orthorhombic S₈.", "Our list of phases has no other structure of this formula, so none was compared."], "caution": "Some of these results are doubtful; see the notes after them.", "values": {"formation_energy_eV_per_atom": -1.434, "energy_above_hull_meV_per_atom": 0, "cohesive_energy_eV_per_atom": 3.39, "band_gap_eV": 0.0, "states_at_fermi_level_per_eV_per_atom": 0.12, "unenhanced_sommerfeld_coefficient_mJ_per_K2_per_mol_of_atoms": 0.28, "density_g_per_cm3": 2.98, "volume_Å3_per_atom": 34.69, "magnetic_order": "none", "dimensions_of_bonding": 3, "is_polar": true, "nearest_neighbours_Å": {"Sc–S": 2.45, "Rb–S": 3.36}, "neighbours": {"Rb1": "4 S (1 at 3.40, 2 at 3.43 and 1 at 3.63 Å) [RbS₄, with angles of 69, 99, 107 and 146°]", "Rb2": "6 S at 3.36 to 3.98 Å, 1 Sc at 3.70 Å and 6 Rb (2 at 3.93, 2 at 4.03 and 2 at 4.10 Å) [1 more Sc at 4.02 Å]", "Sc": "4 S (3 at 2.45 and 1 at 2.46 Å) [ScS₄ tetrahedron]", "S1": "1 Sc at 2.46 Å and 9 Rb (3 at 3.38, 3 at 3.63 and 3 at 3.98 Å)", "S2": "1 Sc at 2.45 Å and 7 Rb at 3.36 to 3.55 Å"}, "lowest_mixture_of_other_formulas": [{"formula": "Rb3ScS3", "space_group": "C2/m", "share_of_atoms": 0.636, "formation_energy_eV_per_atom": -1.689, "structure_is_from": "Alexandria"}, {"formula": "Rb2S", "space_group": "Fm-3m", "share_of_atoms": 0.273, "formation_energy_eV_per_atom": -1.227, "structure_is_from": "the Materials Project"}, {"formula": "Rb", "share_of_atoms": 0.091}], "energy_above_that_mixture_meV_per_atom": -24}, "structure": {"cell": {"a": 10.568, "c": 7.891}, "sites": [["Rb", "6c", 0.1349, 0.8651, 0], ["Rb", "6c", 0.4693, 0.5307, 0.3069], ["Sc", "2b", "1/3", "2/3", 0.7062], ["S", "2b", "1/3", "2/3", 0.0179], ["S", "6c", 0.207, 0.793, 0.6036]], "relaxed_in": "r²SCAN+rVV10", "before_relaxation": {"source": "a guess, made by putting other elements into another crystal's structure, and relaxing or resizing it with learned potentials", "space_group": "P6_3mc", "cell": {"a": 10.593, "c": 7.958}, "sites": [["Rb", "6c", 0.1364, 0.8636, 0], ["Rb", "6c", 0.4688, 0.5312, 0.3145], ["Sc", "2b", "1/3", "2/3", 0.7135], ["S", "2b", "1/3", "2/3", 0.0225], ["S", "6c", 0.2061, 0.7939, 0.612]]}}, "notes_on_the_results": {"notes": ["The states at the Fermi level are averaged over about 0.1 eV. Its bands overlap so little that this average may be what gives it most of them, so they and the Sommerfeld coefficient are only rough.", "The relaxed crystal is itself among the listed phases, one built by analogy with a form of K₆ScS₄.", "No moments survive from a start with parallel spins.", "It has no gap, as the valence and conduction bands overlap, by at least 0.07 eV.", "Its bands, in r²SCAN+rVV10, touch or overlap only slightly, and that functional can close a real gap."], "on_the_method": {"known_error": "On compounds with a large volume per atom in our tests, it missed measured formation enthalpies by 0.06 eV per atom and volumes by 1.7% on average. Its competing phases and elements may have used any of our builds. Put on one zero, their energies agreed within 0.13 meV per atom in nine of ten, but about one magnetic run in fifty ended in another state."}}, "run_times": {"relaxation_and_ground_state": ["The learned potential PET-MAD, first guess at the structure, which DFT may not use (22 atoms): 15 s on 4 vCPUs (AMD EPYC).", "r²SCAN+rVV10 single point, 5 runs (22 atoms): from 9 s (80 k-points, light settings) to 16 s (80 k-points, spin-polarised, light settings) on 16 vCPUs (AMD EPYC), summing to 66 s.", "r²SCAN+rVV10 relaxation, 2 runs (22 atoms): 18 s (36 k-points, 6 steps) and 21 s (80 k-points, 5 steps) on 16 vCPUs (AMD EPYC).", "r²SCAN+rVV10 single point with band energies, 3 runs (22 atoms, 36 k-points): from 12 s (bands at 6 k-points) to 61 s (bands at 119 k-points) on 16 vCPUs, summing to 95 s.", "Together these used 54 vCPU-minutes."]}}